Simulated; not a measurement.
{"formula": "SrSnO3", "space_group": "Imma", "property": "point defect", "of": {"defect": "Sr vacancy"}, "method": {"name": "HSE06 supercell at one k-point, with the atoms relaxed from where r²SCAN left them after a search in PBEsol, and corrected for its size, with r²SCAN's changes of energy in a larger supercell of 130 atoms", "program": "VASP 6.6.1, with our DFT code for the band gap and the permittivities, and pydefect 0.10.1 for the correction", "known_error": "This sort of defect wasn't checked systematically, but donors' levels deeper than 0.1 eV were 0.3 eV from measured ones on average, and anion vacancies' 0.5 eV; it binds localised holes less deeply than our study in r²SCAN, by up to 2 eV in the widest gaps; those tests had no larger supercell and no relaxation in the hybrid."}, "notes": ["Charges from +4 to −2 were calculated, in a supercell of 60 atoms whose images lie 9.9 Å apart. There, at one mean-value k-point, away from Γ, VASP relaxed 42 defect structures with PBEsol, and then, with r²SCAN, the best at each charge that the defect held. A relaxation stops, often at its first step in the second functional, once it is predicted to gain under 4 meV more in the first or 8 meV in the second, and that gain is counted. One that runs out of steps may have up to 50 meV left. The size correction (after Kumagai and Oba) uses a static permittivity of 13 to 22 by axis.", "Only the nearest neighbours are listed, so longer bonds may be left out.", "The remaining notes are on the crystal's structure and ground state.", "The gap in r²SCAN is typically 20 to 30% too narrow, by our tests."], "caution": "Some of these results are doubtful; see the notes after them.", "structure": {"cell": {"a": 5.717, "b": 8.051, "c": 5.763}, "sites": [["Sr", "4e", 0, 0.25, 0.4927], ["Sn", "4a", 0, 0, 0], ["O", "4e", 0, 0.25, 0.9268], ["O", "8g", 0.25, 0.0402, 0.25]], "relaxed_in": "r²SCAN", "starting_structure": "a calculated one from the Materials Project"}, "values": {"host_band_gap_eV": 3.47, "stable_charges": [3, 2, -2], "further_charges_may_be_stable": true, "transition_levels": [{"charges": "+3/+2", "above_valence_band_eV": 0.08, "below_conduction_band_eV": 3.39}, {"charges": "+2/-2", "above_valence_band_eV": 0.88, "below_conduction_band_eV": 2.59}]}, "ground_state": {"method": "r²SCAN", "program": "our DFT code", "energy_above_hull_meV_per_atom": 0, "magnetic_order": "none"}, "notes_on_the_results": {"notes": ["The perfect crystal gains by a distortion that a defect or a carrier set off in another calculation, so it is probably unstable at 0 K, and these numbers are for the undistorted form.", "VASP then relaxed the perfect cell and seven of the defect's structures in HSE06, on the same lattice. The perfect cell's atoms hardly moved. The valence-band top is the perfect cell's highest level, moved by r²SCAN's step from its k-point to the true top, and the gap of 3.5 eV is HSE06's by our DFT code. These values leave out spin–orbit coupling, which hardly changes the ground state's gap.", "With r²SCAN, VASP also relaxed the states that are stable or nearly so in a larger supercell, of 130 atoms whose images lie 12.7 Å apart, and corrected them likewise. That changed their energies by −0.09 eV at +2, −0.09 eV at +1, −0.05 eV at 0, 0.00 eV at −1 and +0.05 eV at −2. HSE06 wasn't run in that cell, and its energies at those charges are given the same changes.", "As the Fermi level rises through the gap, the defect's charge goes from +3 to +2, then −2. (+3/+2) lies 0.08 eV above the valence-band top and 3.39 eV below the conduction-band bottom. (+2/−2) lies 0.88 eV above the valence-band top and 2.59 eV below the conduction-band bottom. It takes more than one electron at once (negative U), and there the charge +1 lies 0.48 eV higher, 0 lies 0.40 eV higher and −1 lies 0.04 eV higher.", "Counting from the valence-band top, the study from r²SCAN's energies, in the same gap, has (+2/−1) unsettled at 0.68 eV; (−1/−2) at 1.22 eV. That study's energy at a charge of −1 isn't plain r²SCAN's, whose self-interaction tends to spread a carrier. The trapped hole's energy is taken from its orbital, as calculated in the same structure without that carrier. Not all of that study's levels are settled.", "At a charge of −2, its 7 nearest O (at first 2.50 to 2.90 Å away) move about 0.2 Å outwards. At a charge of +2, one O atom nearby moves 3.2 Å, into the empty site, and then has 2 O at 1.44 Å. At a charge of +3, with one unpaired electron and 78% of the atoms' spin on one O, one O atom nearby moves 3.2 Å, into the empty site, and then has 2 O at 1.43 Å.", "At a charge of 0 it can rearrange, but the best such structure that was found misses being stable by 0.40 eV where it comes nearest: one O atom nearby moves 1.5 Å, and then has 1 O at 1.49 Å.", "At a charge of +4 the run of a structure that isn't among the stable ones in r²SCAN didn't finish soundly, and is left out.", "The defect's own relaxation in HSE06 gained 0.26 eV at +3, 0.07 eV at +2, 0.05 eV at +1, 0.06 eV at 0, 0.02 eV at −1 and 0.01 eV at −2. With self-interaction taken out, the study in r²SCAN traps a hole 1.22 eV from the valence-band top, at a charge of −1. Methods can differ by half an eV or more on such a carrier, even on one structure.", "The following capture's numbers are only for information, and aren't settled, since one of its two states isn't counted as stable. At a charge of +2 the defect can capture an electron from the conduction-band bottom, which frees 2.11 eV. The atoms then rearrange, by 15.6 amu^½ Å in mass-weighted distance, and give 2.21 eV to phonons, which is more than that, so it gives off no light. Of that relaxation, 0.27 eV is the correction for the cell's size, mostly for the ions' polarisation beyond it. The motion and its forces are only those within the cell. An atom moves by 1.5 Å or more, so that distance is too long if a like site lies nearer. By the forces that set off that motion, the phonons' mean energy is 16 meV, and so the Huang–Rhys factor is 135. The two states' parabolas cross 0.00 eV up, which is the classical barrier to capture without light. Any error in HSE06's gap passes into these energies. This capture is at the level (+2/+1), 1.36 eV above the valence-band top and 2.11 eV below the conduction-band bottom. That isn't among the levels above, since the state at a charge of +1 misses being stable by 0.48 eV where it comes nearest. In that state, with one unpaired electron and 93% of the atoms' spin on two O, one O atom nearby moves 1.2 Å towards the site, and then has 1 O at 1.33 Å, while one other O atom moves 1.0 Å.", "At a charge of +4, +2 and 0 at least one starting structure didn't settle, or rearranged the whole cell, and is left out. At a charge of 0 or above, the vacancy's holes can bond the anions around it in many ways. So further starting structures brought those anions together, or moved one towards the empty site. The most promising new structures, if any, were also relaxed in r²SCAN, and count where it finds them clearly lower. A still lower one isn't ruled out. That near the valence-band top, and at so high a charge, (+3/+2) may not lie in the gap at all, given the error of the correction for the cell's size.", "The study in r²SCAN has these doubts, which the hybrid hasn't tested. With the Fermi level at the valence-band top, Sn on Sr's site and a distant vacancy of Sn together cost 1.8 eV less, so there this vacancy may turn into such a pair.", "HSE06 often makes so wide a gap too narrow, by a few tenths of an eV or, in the widest, by over 2 eV, so levels may lie further from one edge or both than is given, and one just inside the true gap may be missed.", "Another form of this crystal is 4 meV per atom lower, so this one may be unstable to a distortion that this supercell can't hold."]}, "run_times": {"this_property": ["Our DFT code, r²SCAN single point (10 atoms, 4×4×4 k-mesh): 7 s on 4 vCPUs (AMD EPYC).", "Our DFT code, HSE06 single point with band energies (10 atoms, 4×4×4 k-mesh, bands at 1 k-point): 32 s on 16 vCPUs (AMD EPYC).", "Our DFT code, r²SCAN single point with band energies (10 atoms, 5×5×5 k-mesh, bands at 4 k-points): 8 s on 4 vCPUs (AMD EPYC).", "Our DFT code, r²SCAN DFPT Γ-point phonons, permittivity and Born charges with their ground state (10 atoms, 5×5×5 k-mesh, further k-points of its own for the field's response): 25 s on 16 vCPUs (AMD EPYC).", "pydefect, finite-size charge corrections, 58 runs: 2 to 4 s each on 4 vCPUs, summing to 2.6 min.", "Its runs, timed or not, include those on the perfect crystal, and the semilocal search for the defect's structures."]}}